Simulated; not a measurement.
{"formula": "Nb12WO33", "space_group": "C2", "property": "electric field gradients and quadrupole couplings", "method": {"name": "r²SCAN", "program": "dft", "known_error": "In our tests on 74 crystals, 83 quadrupole couplings of various elements lay typically 10% from the measured ones, and within 25% four times in five, though small ones can be far off."}, "notes": ["The gradients are for atoms at rest. Vzz is the tensor's principal value of largest size. A coupling is the size of eQVzz/h, for the isotope's tabulated quadrupole moment Q (Stone, IAEA, INDC(NDS)-0833, 2021). A site's number counts its element's sites in the structure's order.", "Spin–orbit coupling is left out, which can move the gradients at and beside W. In our tests it moved some heavy elements' by next to nothing, and Bi's in Bi₂Se₃ by over half.", "We haven't compared a gradient at W with measurement, so the known error doesn't cover it.", "The remaining notes are on the crystal's structure and ground state.", "The gap in r²SCAN is typically 20 to 30% too narrow, by our tests."], "caution": "Some of these results are doubtful; see the notes after them.", "structure": {"cell": {"a": 22.433, "b": 3.822, "c": 17.838, "beta": 123.4}, "sites": [["Nb", "4c", 0.035, 0.0084, 0.2867], ["Nb", "4c", 0.0828, -0.0321, 0.619], ["Nb", "4c", 0.1311, 0.5121, 0.2324], ["Nb", "4c", 0.1332, 0.9963, 0.9543], ["Nb", "4c", 0.2011, 0.006, 0.5262], ["Nb", "4c", 0.2481, 0.5003, 0.1375], ["W", "2a", 0, 0.2539, 0], ["O", "2b", 0, -0.0072, 0.5], ["O", "4c", 0.0241, 0.0033, 0.6735], ["O", "4c", 0.0338, 0.5082, 0.0985], ["O", "4c", 0.0496, 0.0038, 0.8442], ["O", "4c", 0.0496, 0.5077, 0.2707], ["O", "4c", 0.072, 1.002, 0.0137], ["O", "4c", 0.0903, 0.4939, 0.6313], ["O", "4c", 0.1056, 0.0087, 0.2316], ["O", "4c", 0.1224, 0.0071, 0.4038], ["O", "4c", 0.1478, 0.0017, 0.5749], ["O", "4c", 0.1494, 0.5007, 0.9908], ["O", "4c", 0.1748, -0.0023, 0.7504], ["O", "4c", 0.1793, 0.5054, 0.1763], ["O", "4c", 0.1969, 0.003, 0.9189], ["O", "4c", 0.2067, 0.5076, 0.3491], ["O", "4c", 0.2219, 0.5064, 0.5195], ["O", "4c", 0.2243, 1.0014, 0.1029]], "relaxed_in": "r²SCAN", "starting_structure": "a calculated one from the Materials Project"}, "values": {"sites": {"Nb1": {"Vzz_1e21_V_per_m2": -4.54, "asymmetry": 0.36, "Vzz_axis": "towards a neighbouring O", "isotope": "93Nb", "quadrupole_coupling_size_MHz": 35.2, "highest_NQR_line_MHz": 5.8}, "Nb2": {"Vzz_1e21_V_per_m2": -12.6, "asymmetry": 0.31, "Vzz_axis": "towards a neighbouring O", "isotope": "93Nb", "quadrupole_coupling_size_MHz": 97.3, "highest_NQR_line_MHz": 16.1}, "Nb3": {"Vzz_1e21_V_per_m2": -4.65, "asymmetry": 0.65, "Vzz_axis": "at 13° to its shortest bond (to O)", "isotope": "93Nb", "quadrupole_coupling_size_MHz": 36.0, "highest_NQR_line_MHz": 5.78}, "Nb4": {"Vzz_1e21_V_per_m2": 3.5, "asymmetry": 0.88, "Vzz_axis": "at 30° to its shortest bond (to O)", "isotope": "93Nb", "quadrupole_coupling_size_MHz": 27.1, "highest_NQR_line_MHz": 4.22}, "Nb5": {"Vzz_1e21_V_per_m2": -6.24, "asymmetry": 0.37, "Vzz_axis": "towards a neighbouring O", "isotope": "93Nb", "quadrupole_coupling_size_MHz": 48.3, "highest_NQR_line_MHz": 7.96}, "Nb6": {"Vzz_1e21_V_per_m2": -2.41, "asymmetry": 0.65, "Vzz_axis": "towards a neighbouring O", "isotope": "93Nb", "quadrupole_coupling_size_MHz": 18.6, "highest_NQR_line_MHz": 2.99}, "W": {"Vzz_1e21_V_per_m2": 18.8, "asymmetry": 0.14}, "O1": {"Vzz_1e21_V_per_m2": -2.35, "asymmetry": 0.22, "isotope": "17O", "quadrupole_coupling_size_MHz": 1.46, "highest_NQR_line_MHz": 0.433}, "O2": {"Vzz_1e21_V_per_m2": -1.42, "asymmetry": 0.68, "isotope": "17O", "quadrupole_coupling_size_MHz": 0.882, "highest_NQR_line_MHz": 0.246}, "O3": {"Vzz_1e21_V_per_m2": 3.23, "asymmetry": 0.16, "isotope": "17O", "quadrupole_coupling_size_MHz": 2.0, "highest_NQR_line_MHz": 0.596}, "O4": {"Vzz_1e21_V_per_m2": -2.11, "asymmetry": 0.22, "isotope": "17O", "quadrupole_coupling_size_MHz": 1.31, "highest_NQR_line_MHz": 0.388}, "O5": {"Vzz_1e21_V_per_m2": 3.59, "asymmetry": 0.78, "isotope": "17O", "quadrupole_coupling_size_MHz": 2.22, "highest_NQR_line_MHz": 0.61}, "O6": {"Vzz_1e21_V_per_m2": 3.42, "asymmetry": 0.16, "isotope": "17O", "quadrupole_coupling_size_MHz": 2.12, "highest_NQR_line_MHz": 0.632}, "O7": {"Vzz_1e21_V_per_m2": -1.61, "asymmetry": 0.79, "isotope": "17O", "quadrupole_coupling_size_MHz": 0.995, "highest_NQR_line_MHz": 0.273}, "O8": {"Vzz_1e21_V_per_m2": 4.01, "asymmetry": 0.93, "isotope": "17O", "quadrupole_coupling_size_MHz": 2.48, "highest_NQR_line_MHz": 0.665}, "O9": {"Vzz_1e21_V_per_m2": -1.38, "asymmetry": 0.97, "isotope": "17O", "quadrupole_coupling_size_MHz": 0.854, "highest_NQR_line_MHz": 0.227}, "O10": {"Vzz_1e21_V_per_m2": -1.69, "asymmetry": 0.68, "isotope": "17O", "quadrupole_coupling_size_MHz": 1.05, "highest_NQR_line_MHz": 0.292}, "O11": {"Vzz_1e21_V_per_m2": 3.87, "asymmetry": 0.69, "isotope": "17O", "quadrupole_coupling_size_MHz": 2.39, "highest_NQR_line_MHz": 0.667}, "O12": {"Vzz_1e21_V_per_m2": 0.54, "asymmetry": 0.97, "isotope": "17O", "quadrupole_coupling_size_MHz": 0.333, "highest_NQR_line_MHz": 0.088}, "O13": {"Vzz_1e21_V_per_m2": -2.84, "asymmetry": 0.13, "isotope": "17O", "quadrupole_coupling_size_MHz": 1.76, "highest_NQR_line_MHz": 0.526}, "O14": {"Vzz_1e21_V_per_m2": -1.61, "asymmetry": 0.94, "isotope": "17O", "quadrupole_coupling_size_MHz": 0.994, "highest_NQR_line_MHz": 0.266}, "O15": {"Vzz_1e21_V_per_m2": -1.05, "asymmetry": 0.8, "isotope": "17O", "quadrupole_coupling_size_MHz": 0.651, "highest_NQR_line_MHz": 0.178}, "O16": {"Vzz_1e21_V_per_m2": 3.84, "asymmetry": 0.82, "isotope": "17O", "quadrupole_coupling_size_MHz": 2.38, "highest_NQR_line_MHz": 0.647}, "O17": {"Vzz_1e21_V_per_m2": 3.27, "asymmetry": 0.56, "isotope": "17O", "quadrupole_coupling_size_MHz": 2.02, "highest_NQR_line_MHz": 0.575}}}, "ground_state": {"method": "r²SCAN", "program": "dft", "energy_above_hull_meV_per_atom": 0, "magnetic_order": "none"}, "notes_on_the_results": {"notes": ["By Löwdin's projections, Nb2's d orbitals hold 2.94 electrons, and dxy + dx²−y² − (dxz + dyz)/2 − dz² is −0.14, with z along the axis of Vzz; Nb3's d orbitals hold 3.01 electrons, and dxy + dx²−y² − (dxz + dyz)/2 − dz² is −0.08, with z along the axis of Vzz; Nb5's d orbitals hold 2.97 electrons, and dxy + dx²−y² − (dxz + dyz)/2 − dz² is 0.00, with z along the axis of Vzz. These counts move charge from anions to cations, so they compare only between sites with like neighbours, and to about 0.03 electron. A positive imbalance makes Vzz more positive, but uneven p orbitals, which aren't counted, often outweigh it.", "Where the asymmetry is near 1, Vzz's sign and axis say little."]}, "run_times": {"this_property": ["r²SCAN single point with electric field gradients (46 atoms, 80 k-points): 35 s on 16 vCPUs (AMD EPYC).", "r²SCAN single point (46 atoms, 80 k-points): 46 s on 16 vCPUs (AMD EPYC).", "Together these used 22 vCPU-minutes."]}}